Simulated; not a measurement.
{"formula": "Ba2SiO4", "space_group": "Pnma", "property": "electric field gradients and quadrupole couplings", "method": {"name": "r²SCAN", "program": "dft", "known_error": "In our tests on 74 crystals, 83 quadrupole couplings of various elements lay typically 10% from the measured ones, and within 25% four times in five, though small ones can be far off."}, "notes": ["The gradients are for atoms at rest. Vzz is the tensor's principal value of largest size. A coupling is the size of eQVzz/h, for the isotope's tabulated quadrupole moment Q (Stone, IAEA, INDC(NDS)-0833, 2021). A site's number counts its element's sites in the structure's order.", "The remaining notes are on the crystal's structure and ground state.", "The gap in r²SCAN is typically 20 to 30% too narrow, by our tests."], "caution": "Some of these results are doubtful; see the notes after them.", "structure": {"cell": {"a": 7.521, "b": 5.802, "c": 10.257}, "sites": [["Ba", "4c", 0.0086, 0.25, 0.1943], ["Ba", "4c", 0.3389, 0.25, 0.9155], ["Si", "4c", 0.272, 0.25, 0.5794], ["O", "4c", 0.194, 0.25, 0.4291], ["O", "4c", 0.4886, 0.25, 0.584], ["O", "8d", 0.1929, 0.0189, 0.6499]], "relaxed_in": "r²SCAN", "starting_structure": "a calculated one from the Materials Project"}, "values": {"sites": {"Ba1": {"Vzz_1e21_V_per_m2": -9.37, "asymmetry": 0.99, "isotope": "137Ba", "quadrupole_coupling_size_MHz": 53.4, "highest_NQR_line_MHz": 30.8}, "Ba2": {"Vzz_1e21_V_per_m2": 6.5, "asymmetry": 0.82, "isotope": "137Ba", "quadrupole_coupling_size_MHz": 37.1, "highest_NQR_line_MHz": 20.5}, "Si": {"Vzz_1e21_V_per_m2": 0.93, "asymmetry": 0.68}, "O1": {"Vzz_1e21_V_per_m2": 3.31, "asymmetry": 0.25, "Vzz_axis": "towards a neighbouring Si", "isotope": "17O", "quadrupole_coupling_size_MHz": 2.05, "highest_NQR_line_MHz": 0.608}, "O2": {"Vzz_1e21_V_per_m2": 3.31, "asymmetry": 0.13, "Vzz_axis": "along a (towards a neighbouring Si)", "isotope": "17O", "quadrupole_coupling_size_MHz": 2.05, "highest_NQR_line_MHz": 0.612}, "O3": {"Vzz_1e21_V_per_m2": 2.81, "asymmetry": 0.31, "Vzz_axis": "towards a neighbouring Si", "isotope": "17O", "quadrupole_coupling_size_MHz": 1.74, "highest_NQR_line_MHz": 0.513}}}, "ground_state": {"method": "r²SCAN", "program": "dft", "energy_above_hull_meV_per_atom": 0, "magnetic_order": "none"}, "notes_on_the_results": {"notes": ["By Löwdin's projections, O1's p orbital along the axis of Vzz holds 1.64 electrons, and the two across it 1.73 each on average; O2's p orbital along the axis of Vzz holds 1.63 electrons, and the two across it 1.73 each on average; O3's p orbital along the axis of Vzz holds 1.64 electrons, and the two across it 1.73 each on average. These counts move charge from anions to cations, so they compare only between sites with like neighbours, and to about 0.03 electron. So small an imbalance says little about the gradient.", "Where the asymmetry is near 1, Vzz's sign and axis say little."]}, "run_times": {"this_property": ["r²SCAN single point with electric field gradients (28 atoms, 90 k-points): 5 s on 16 vCPUs (AMD EPYC).", "r²SCAN single point (28 atoms, 90 k-points): 8 s on 16 vCPUs (AMD EPYC).", "Together these used 3.5 vCPU-minutes."]}}